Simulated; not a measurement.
{"formula": "Y3Ni6Al2", "space_group": "Im-3m", "property": "vacancy", "of": {"defect": "Y vacancy", "charge": 0}, "method": {"name": "r²SCAN supercell, relaxed in a fixed cell", "program": "dft", "known_error": "In 25 pure metals the vacancy's energy was 0.3 eV from the measured one on average and up to 1.1 eV off; no alloy or metallic compound was checked, and of magnetic compounds only two oxides, whose O vacancies were 0.3 and 0.9 eV too high."}, "notes": ["It is in a supercell of 88 atoms that repeats every 12.6 Å.", "In the compound the chemical potential of Y is at most its element's, and wherever it is lower, the vacancy costs less by as much."], "caution": "Some of these results are doubtful; see the notes after them.", "structure": {"cell": {"a": 8.882}, "sites": [["Y", "12e", 0.2942, 0, 0], ["Ni", "24h", 0, 0.3332, 0.3332], ["Al", "8c", 0.25, 0.25, 0.25]], "relaxed_in": "r²SCAN", "starting_structure": "a measured one from the Crystallography Open Database"}, "values": {"formation_energy_with_its_atom_put_in_its_element_eV": 3.37, "the_same_with_no_atom_moved_eV": 3.49, "element_as": "hcp Y (space group P6_3/mmc, ferromagnetic in r²SCAN, unlike the real metal; the moments lower that metal by about 40 meV per Y atom)", "change_of_net_moment_muB": null}, "ground_state": {"method": "r²SCAN", "program": "dft", "energy_above_hull_meV_per_atom": 0, "magnetic_order": "none"}, "notes_on_the_results": {"notes": ["The energy with no atom moved is rough, since it adds the gain by relaxing as found on the relaxation's coarser k-points.", "Relaxing moves the nearest atoms: 8 Ni by 0.02 Å inwards on average; 4 Al by 0.04 Å inwards.", "The final run's finer k-points raised the vacancy's energy by 0.11 eV, which is included. A learned potential (PET-OMat) gave DFT its first guess, and found no other low minimum by pushing the atoms around this vacancy.", "It came out with a moment of 0.6 μB, which isn't settled, since r²SCAN gives false moments to some non-magnetic metals."]}, "run_times": {"this_property": ["The learned potential PET-OMat, relaxations of a supercell with a vacancy (87 atoms, 1 defect position): 50 s on 16 vCPUs (Intel Xeon).", "r²SCAN relaxation in a fixed cell, 3 runs (16 k-points, 4 steps): from 35 s (88 atoms) to 2.0 min (87 atoms, spin-polarised) on 16 vCPUs (AMD EPYC), summing to 3.3 min.", "r²SCAN single point, 5 runs: from 16 s (22 atoms, 500 k-points) to 7.7 min (87 atoms, 5×5×5 k-mesh, spin-polarised) on 16 vCPUs (AMD EPYC), summing to 14 min.", "r²SCAN single point (22 atoms, 4×4×4 k-mesh): 10 s on 4 vCPUs (AMD EPYC).", "Together these used 4.9 vCPU-hours.", "Its runs, timed or not, include those on the perfect crystal, but not any shared ones behind its element's energy."]}}